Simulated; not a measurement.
{"film": "amorphous WO₃", "guest": "In", "charge": "+3", "method": "Plane-wave PAW DFT in our DFT code, at Γ, in fixed periodic cells with one added atom of the guest. Many starts were proposed by a learned potential, and r²SCAN found every structure here, with a cutoff of 330 eV, coarse grids and a held total spin. Energies are single points at those structures, with a free spin and the program's search for lower electronic states, in r²SCAN, r²SCAN+rVV10 and PBEsol at 570 eV, and in HSE06 and DD-PBE0 at 510 eV. (The cutoffs are smooth, and the program's warnings quote their upper ends, 10% higher.) Another method may prefer another site, spin or path than r²SCAN's. DD-PBE0 is PBE0 with 1/ε∞ of exact exchange, here 0.29. A full shell with a wide gap was tested for a magnetic state only in r²SCAN. There is no spin–orbit coupling, and no thermal or zero-point term. A cell's highest filled and lowest empty Kohn–Sham levels are given where they lie at the guest, shifted for its images, which can put them outside the gap.", "cells": "The film is modelled by 6 periodic cells, with no surface, which were chosen from 7 for a low energy and a wide gap. First the learned potential PET-MAD-S 1.6 quenched them from the melt at a median rate of about 70 K/ps, with springs to keep hot anions from pairing. r²SCAN, in an earlier build of our DFT code, then aged each by keeping whichever of over 100 local disturbances lowered it, and r²SCAN+rVV10 relaxed it to zero stress. The cells that are wide enough to use are open ones, with large voids and many terminal O. This record uses 2 of them.", "check_against_measurements": "This film and charge haven't been checked. In the method's main check, which it missed, singly charged ions' barriers in SiO₂ and As₂Se₃ were about a quarter too low. Six looser comparisons were from 56% too low to 31% too high, and four disputed or doubtful measurements were missed by factors of 2 to 9.", "known_errors": "Cells' barriers scatter by a median 21% of their mean. A missed chain leaves a barrier too high, and a missed site too low. Searched twice as hard from another seed, 11 barriers under 2.8 eV moved by a mean of 7% (37% at worst). Higher ones are usually too high: 11 moved by a mean of 12% (39% at worst), mostly downwards. The RPA, at r²SCAN's structures, differed from 113 full shells' barriers by a mean of 4%, and VASP's r²SCAN from 14 barriers by 1%. In cells four times as large, 9 barriers at charge +1 moved by a mean of 1.4%, and 3 other saddles weren't found again. Real films have rarer and deeper traps, and other defects, than a few small cells do.", "film_alone": {"atoms_in_a_cell": {"O": 81, "W": 27}, "density_g_per_cm3": 5.0, "gap_at_Γ_eV": {"r²SCAN": 2.71, "r²SCAN+rVV10": 2.71, "PBEsol": 2.35, "HSE06": 3.7, "DD-PBE0": 4.81}}, "definitions": "A cell's barrier is the highest top on the lowest chain of hops found that takes the guest from its lowest site to a site at least 10 Å away, and counts from the lowest site. The search, in r²SCAN, pulled the guest from the low sites in many directions, ran elastic bands between some of them, converged the saddles that mattered, and relaxed to both sides of each. The other methods were run only at the first site and r²SCAN's one or two highest tops, so they can miss their own highest. It's that atom's own barrier, with no field and no other defect. The charge is the whole cell's, and the barrier has no correction for its images. The film's strain energy is that of its atoms as they stand, with the guest taken away, over the untouched film. Its lasting change compares the last site with the first, each emptied and relaxed. Two of the film's atoms count as bonded up to 0.33 Å over their covalent radii's sum, unless both are Si, Ge, B or P and they share two or more N, O or C neighbours. A bond is listed as broken or made only if their distance also changes by over 0.5 Å, and a metal's contacts with metals, Si or Ge aren't listed.", "this_charge's_mean_energy_over_the_stablest_at_mid-gap_eV": {"r²SCAN": 0.0, "HSE06": 0.0}, "methods_spread_percent_of_r²SCAN's": 18, "methods_agree_on_the_cells'_order": true, "rates": {"about": "log₁₀ of the rate a second of such a move, from each method's mean barrier, with an assumed prefactor of 10¹³ a second, no field, and the film and the charge unchanged. An error of 0.2 eV is 1.5 powers of ten at 400 °C.", "100 °C": {"r²SCAN": -21.6, "r²SCAN+rVV10": -23.2, "PBEsol": -17.0, "HSE06": -22.7, "DD-PBE0": -23.3, "r²SCAN's_slowest_and_fastest_cells": [-27.1, -16.1]}, "400 °C": {"r²SCAN": -6.2, "r²SCAN+rVV10": -7.1, "PBEsol": -3.6, "HSE06": -6.8, "DD-PBE0": -7.1, "r²SCAN's_slowest_and_fastest_cells": [-9.2, -3.1]}}, "by_cell": {"cell 1": {"search": "4 paths that a learned potential proposed, 544 pulls and 16 bands met 306 sites and 48 converged saddles, in 30,058 force calls, of which the last 6,167 gained little or nothing.", "r²SCAN": {"lowest_site": {"film's_bonds_changed": {"broken": {"W–O": 20}, "made": {"W–O": 16}}, "neighbours_Å": "O 2.03, O 2.05, O 2.05, O 2.09, O 2.20", "guest's_Bader_charge_e": 2.13, "cell's_moment_μB": 0, "film's_strain_energy_eV": 3.29, "atoms_within_3.6_Å_of_the_guest_xyz": "O 1.94 -0.04 -0.60; O -0.81 1.65 0.91; O -1.56 -1.21 -0.57; O 0.45 -0.72 1.91; O -0.33 0.80 -2.02; O 0.76 -3.07 -0.80; O -2.34 -1.93 1.87"}, "highest_top": {"distance_from_the_lowest_site_Å": 2.4, "film's_bonds_changed_since_then": {"broken": {"W–O": 3}, "made": {"W–O": 6}}, "neighbours_Å": "O 1.98, O 2.05, O 2.12, O 2.13", "guest's_Bader_charge_e": 2.01, "cell's_moment_μB": 0, "film's_strain_energy_eV": 4.29, "atoms_within_3.6_Å_of_the_guest_xyz": "O -1.09 -1.44 0.81; O 1.28 -0.65 -1.46; O 1.35 0.99 1.29; O -0.75 1.98 0.26; O 1.25 -1.77 1.92; O -2.32 0.93 -1.53; W 0.45 2.28 2.11; O 0.58 -3.12 -0.43; W -1.69 2.50 -1.30; W -0.42 -3.15 1.15; O -0.73 -2.07 -2.65; W 0.84 -2.53 -2.25"}, "hops": [{"top_eV": 1.58, "top_is": "the highest point of a pull or a band, as no saddle converged", "next_site_eV": 0.31, "neighbours_there_Å": "O 2.03, O 2.06, O 2.11, O 2.14, O 2.21", "guest_moves_Å": 0.8, "film's_largest_move_Å": 1.3, "lesser_sites_passed": 3}, {"neighbours_at_the_top_Å": "O 1.98, O 2.05, O 2.12, O 2.13", "next_site_eV": 1.1, "neighbours_there_Å": "O 2.01, O 2.07, O 2.13, O 2.16, O 2.26", "guest_moves_Å": 2.9, "film's_largest_move_Å": 2.0}, {"top_eV": 1.83, "neighbours_at_the_top_Å": "O 1.94, O 1.97, O 2.12, O 2.64", "next_site_eV": 0.21, "guest_moves_Å": 2.3, "film's_largest_move_Å": 1.3, "lesser_sites_passed": 3}, {"top_eV": 1.05, "top_is": "the highest point of a pull or a band, as no saddle converged", "next_site_eV": 0.17, "guest_moves_Å": 1.5, "film's_largest_move_Å": 3.2, "lesser_sites_passed": 3}, {"top_eV": 1.47, "next_site_eV": 0.96, "guest_moves_Å": 3.0, "film's_largest_move_Å": 1.0}, {"top_eV": 1.74, "neighbours_at_the_top_Å": "O 2.03, O 2.12, O 2.14, O 2.29, O 2.46", "next_site_eV": 0.61, "neighbours_there_Å": "O 2.13, O 2.14, O 2.16, O 2.18, O 2.18, O 2.33", "guest_moves_Å": 4.0, "film's_largest_move_Å": 0.9, "lesser_sites_passed": 3}], "film's_bonds_changed_at_the_end": {"broken": {"W–O": 8}, "made": {"W–O": 12}}, "lasting_change_in_the_film_eV": -1.84}}, "cell 2": {"search": "6 paths that a learned potential proposed, 443 pulls and 10 bands met 328 sites and 51 converged saddles, in 32,561 force calls, of which the last 9,722 gained little or nothing.", "r²SCAN": {"first_site": {"film's_bonds_changed": {"broken": {"W–O": 6}, "made": {"W–O": 3}}, "neighbours_Å": "O 2.10, O 2.12, O 2.18, O 2.18, O 2.18, O 2.26", "guest's_Bader_charge_e": 2.14, "cell's_moment_μB": 0, "film's_strain_energy_eV": 3.06, "atoms_within_3.6_Å_of_the_guest_xyz": "O -1.61 1.18 0.64; O 0.86 -1.87 -0.54; O 1.37 1.08 1.31; O 1.39 0.66 -1.55; O -1.17 -0.35 -1.81; O -0.64 -1.15 1.84; W 2.99 -0.03 -1.77; O 3.53 -0.57 -0.20"}, "highest_top": {"distance_from_the_lowest_site_Å": 4.1, "film's_bonds_changed_since_then": {"broken": {"W–O": 4}, "made": {"W–O": 4}}, "neighbours_Å": "O 1.97, O 2.02, O 2.37", "guest's_Bader_charge_e": 2.04, "cell's_moment_μB": 0, "lowest_empty_level": {"over_the_film's_valence_edge_eV": 1.37, "share_on_the_guest": 0.54}, "film's_strain_energy_eV": 3.82, "atoms_within_3.6_Å_of_the_guest_xyz": "O 0.76 -0.90 1.58; O 1.22 0.68 -1.45; O -1.80 -1.50 0.35; O 1.02 2.43 0.59; W 2.04 -2.19 1.96"}, "hops": [{"top_eV": 2.23, "top_is": "the highest point of a pull or a band, as no saddle converged", "neighbours_at_the_top_Å": "O 2.10, O 2.13, O 2.19, O 2.20, O 2.34", "next_site_eV": 1.37, "neighbours_there_Å": "O 1.99, O 2.02, O 2.06, O 2.23, O 2.60", "guest_moves_Å": 4.5, "film's_largest_move_Å": 3.2, "lesser_sites_passed": 3}, {"top_eV": 2.97, "neighbours_at_the_top_Å": "O 1.97, O 2.02, O 2.37", "next_site_eV": 1.28, "neighbours_there_Å": "O 1.99, O 2.02, O 2.04, O 2.21", "guest_moves_Å": 0.1, "film's_largest_move_Å": 0.6, "lesser_sites_passed": 1}, {"top_eV": 2.67, "next_site_eV": 1.66, "neighbours_there_Å": "O 2.08, O 2.10, O 2.13, O 2.14, O 2.34, O 2.53", "guest_moves_Å": 3.9, "film's_largest_move_Å": 2.1, "lesser_sites_passed": 3}, {"top_eV": 2.91, "neighbours_at_the_top_Å": "O 2.07, O 2.12, O 2.17, O 2.20, O 2.41", "next_site_eV": 1.82, "guest_moves_Å": 2.5, "film's_largest_move_Å": 2.2, "lesser_sites_passed": 1}, {"top_eV": 2.92, "neighbours_at_the_top_Å": "O 2.01, O 2.04, O 2.17, O 2.23, O 2.37", "next_site_eV": 2.32, "guest_moves_Å": 2.2, "film's_largest_move_Å": 1.7, "lesser_sites_passed": 3}, {"top_eV": 2.8, "neighbours_at_the_top_Å": "O 2.01, O 2.02, O 2.07, O 2.65", "next_site_eV": 2.41, "neighbours_there_Å": "O 2.05, O 2.09, O 2.10, O 2.11", "guest_moves_Å": 1.5, "film's_largest_move_Å": 0.7}], "film's_bonds_changed_at_the_end": {"broken": {"W–O": 8}, "made": {"W–O": 10}}, "lasting_change_in_the_film_eV": 0.44}}}, "run_times": ["further relaxations at one charge, in r²SCAN at the searches' cutoff, in our DFT code, 2 runs (109 atoms): 4,165 to 4,513 s each on 8 vCPUs (AMD EPYC).", "a stretch of the search for hops, in r²SCAN at the searches' cutoff, in our DFT code, 9 runs (109 atoms): 3 to 8,589 s each on 16 vCPUs (AMD EPYC, AMD EPYC 9755, Intel Xeon, Intel Xeon 6975P-C).", "searches for saddles and their ends with a learned potential, and not DFT, 6 runs (109 atoms): 762 to 1,164 s each on one shared H100.", "saddles from proposed paths, in r²SCAN at the searches' cutoff, in our DFT code, 2 runs (109 atoms): 4,372 to 12,338 s each on 8 vCPUs (AMD EPYC 9755, Intel Xeon).", "a stretch of the search for hops, in r²SCAN at the searches' cutoff, in our DFT code, 8 runs (109 atoms): 13 to 1,780 s each on one H100.", "bands that could complete a lower chain, in r²SCAN at the searches' cutoff, in our DFT code, 2 runs (109 atoms): 27 to 31 s each on one H100.", "single points in r²SCAN, with the search for lower states, in our DFT code, 9 runs (108 to 109 atoms): 298 to 1,124 s each on 8 vCPUs (AMD EPYC 9755, Intel Xeon 6975P-C).", "single points in r²SCAN, then r²SCAN+rVV10, then PBEsol, with the search for lower states, in our DFT code, 5 runs (109 atoms): 232 to 311 s each on 8 vCPUs (AMD EPYC 9755, Intel Xeon 6975P-C).", "single points in HSE06, then DD-PBE0, with the search for lower states, in our DFT code, 5 runs (109 atoms): 22 to 26 s each on one H100.", "relaxations of the film with the guest taken out, in r²SCAN at the searches' cutoff, in our DFT code, 3 runs (108 atoms): 469 to 731 s each on 4 vCPUs (AMD EPYC, AMD EPYC 9755).", "saddles from proposed paths, in r²SCAN at the searches' cutoff, in our DFT code (109 atoms): 520 s on one H100."]}